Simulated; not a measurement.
{"formula": "NaLi2CuF6", "space_group": "R3", "property": "electric field gradients and quadrupole couplings", "method": {"name": "r²SCAN", "program": "dft", "known_error": "In our tests on 74 crystals, none a known magnet or with a U, 83 quadrupole couplings lay typically 10% from the measured ones, but small ones can be far off, and in four salts with nearly degenerate d orbitals Fe's Mössbauer splittings were mostly 1.6 to 3 times too large."}, "notes": ["The gradients are for atoms at rest. Vzz is the tensor's principal value of largest size. A coupling is the size of eQVzz/h, for the isotope's tabulated quadrupole moment Q (Stone, IAEA, INDC(NDS)-0833, 2021). A site's number counts its element's sites in the structure's order.", "The gradients are those of the magnetic state, whose order, uneven filling of the orbitals or slight distortion can give a site a gradient or an asymmetry that the structure's symmetry forbids. Where it makes a site's atoms differ, the largest is given. An NQR line leaves out the hyperfine field of that order, which would split it.", "The remaining notes are on the crystal's structure and ground state.", "r²SCAN can choose the wrong magnetic order, or give one to a crystal that really has none."], "caution": "The crystal's structure or ground state is in some doubt; see the notes after the results.", "values": {"sites": {"Na": {"Vzz_1e21_V_per_m2": 0.34, "asymmetry": 0.0, "isotope": "23Na", "quadrupole_coupling_size_MHz": 0.851, "highest_NQR_line_MHz": 0.426}, "Li1": {"Vzz_1e21_V_per_m2": 0.07, "asymmetry": 0.0, "isotope": "7Li", "quadrupole_coupling_size_MHz": 0.068, "highest_NQR_line_MHz": 0.034}, "Li2": {"Vzz_1e21_V_per_m2": 0.035, "asymmetry": 0.0, "isotope": "7Li", "quadrupole_coupling_size_MHz": 0.034, "highest_NQR_line_MHz": 0.017}, "Cu": {"Vzz_1e21_V_per_m2": 0.168, "asymmetry": 0.0, "Vzz_axis": "along c", "isotope": "63Cu", "quadrupole_coupling_size_MHz": 0.891, "highest_NQR_line_MHz": 0.446}, "F1": {"Vzz_1e21_V_per_m2": 12.0, "asymmetry": 0.24}, "F2": {"Vzz_1e21_V_per_m2": 11.9, "asymmetry": 0.23}}}, "structure": {"cell": {"a": 5.096, "c": 14.07}, "sites": [["Na", "3a", 0, 0, 0], ["Li", "3a", 0, 0, 0.2031], ["Li", "3a", 0, 0, 0.7177], ["Cu", "3a", 0, 0, 0.5138], ["F", "9b", 0.0182, 0.3464, 0.1097], ["F", "9b", 0.0628, 0.7015, 0.2641]], "relaxed_in": "r²SCAN", "starting_structure": "a calculated one from the Alexandria database"}, "ground_state": {"method": "r²SCAN", "program": "dft", "energy_above_hull_meV_per_atom": 13, "magnetic_order": "ferromagnetic"}, "notes_on_the_results": {"notes": ["By Löwdin's projections, Cu's d orbitals hold 8.78 electrons, and dxy + dx²−y² − (dxz + dyz)/2 − dz² is 0.00, with z along the axis of Vzz. These counts move charge from anions to cations, so they compare only between sites with like neighbours, and to about 0.03 electron. A positive imbalance makes Vzz more positive, but uneven p orbitals, which aren't counted, often outweigh it.", "The remaining notes are on the crystal's structure and ground state.", "Without a U, the gap in r²SCAN of a compound with moments on an open d shell can be several times too narrow."]}, "run_times": {"this_property": ["r²SCAN single point with electric field gradients (10 atoms, 8×8×8 k-mesh, spin-polarised): 10 s on 16 vCPUs (AMD EPYC).", "r²SCAN single point (10 atoms, 8×8×8 k-mesh, spin-polarised): 11 s on 16 vCPUs (AMD EPYC).", "Together these used 5.6 vCPU-minutes."]}}